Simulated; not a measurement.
{"what": "the O 1s, Zn 2p and Ga 2p XPS lines at a defect", "defect": "a vacancy of O", "passivant": "H", "place": "2.2 Å into the amorphous InGaZnO₄ from interface 2, amorphous InGaZnO₄ over amorphous SiO₂", "stack": "amorphous SiO₂ on amorphous InGaZnO₄", "series": ["XPS lines: H at the O vacancy of amorphous InGaZnO₄ in a stack of amorphous SiO₂ on amorphous InGaZnO₄, by its depth at interface 2, amorphous InGaZnO₄ over amorphous SiO₂"], "model": "The clean cell has 245 atoms and is 11.0 × 11.0 Å in the plane. It repeats 14 Å of amorphous InGaZnO₄ and 12 Å of amorphous SiO₂, with no vacuum. The periodic stack has 14 Å of amorphous InGaZnO₄ and 12 Å of amorphous SiO₂, with two abrupt interfaces and no hydrogen. Both glasses were melted and quenched together, with walls to keep their cations from mixing, on the learned potential NEP89, and then annealed on the learned potential PET-MAD, while a restraint kept the layers from polarising along the normal. This one was chosen from 8 that r²SCAN relaxed, by their energies, gaps, built-in fields and odd coordinations. r²SCAN aged it by keeping whichever of 644 local disturbances lowered it, and relaxed its atoms and its period at a fixed area. The disorder of so small a cell leaves a built-in field of about 0.6 V/nm in the amorphous SiO₂, in r²SCAN. It is one model of many possible local structures.", "method": "XPS binding energies by ΔSCF in VASP 6.6.1, with plane waves to 420 eV and PAW potentials, in the screened hybrid HSE06, the meta-GGA r²SCAN and the GGA PBEsol, each self-consistent. A binding energy is the total energy with one core electron taken from one atom, less the ground state's, with the atoms held. The valence electrons relax about the hole. The hole is spherical and has no spin, and the other core electrons are frozen, so there are no multiplets, spin–orbit splittings, satellites or widths. The structures were relaxed beforehand in our DFT code's HSE06. The runs have the one k-point (¼, ¼, ¼). The electron leaves the cell, and the hole's periodic images are removed by this study's own solution of Komsa and Pasquarello's model, with the layers' calculated optical permittivities. That leaves a lone hole at its nearest interface, with the thick layer on each side going on for ever, and with any layer of under 8.5 Å between them as it is. No layer has free carriers. The defect has the lowest form that a search found near its site, from starts that were built by rule or proposed by learned potentials. It's named as it was built, and its bonds show what it became. Only a few of the added and near atoms have a hole. Most near ones were picked for a bond to an added atom or for the largest change of their potential in our DFT code, so they aren't typical. Each charge has the spin that a search for lower electronic states found in our DFT code, and keeps it with the hole. Of the charges that stayed at the defect, those given are up to three that HSE06 has lowest as the Fermi level crosses the upper half of the gap of amorphous InGaZnO₄, with the one at its top, and the neutral one of a bare O vacancy. None under −4 was tried, and those over +4 only for some impurities and added protons. The defect's own images are removed by that model too, with static permittivities, and its cell is lined up with the clean stack at the far atoms. The PAW files are Ga_d, H, In_d, O, Si_GW and Zn. VASP's warning from BRMIX comes once, as a charged cell's run starts from neutral atoms' densities, and is harmless there. Where mixing didn't settle, a run went on by direct minimisation, and any error from FEXCP is that first try's.", "known_errors": "Against measurements, this study's HSE06 values (r²SCAN's at metals) were off on average by 0.32 eV (28.4%) in 55 shifts of atoms at interfaces or defects (with the right sign in 50 of the 51 of 0.3 eV or more), 0.33 eV (12.1%) in 16 shifts between layers (with the right sign in 16 of the 16 of 0.3 eV or more) and 0.42 eV (42% of a typical shift of 1 eV) in 38 lines counted from another element's or from a metal's Fermi level. Our marks are 25% with nine right signs in ten for each of the first two groups, and 0.5 eV for the third. By those, the first misses. Without GeO₂'s values, whose miss led us to change Ge's PAW file, the first group was 0.29 eV (26.6%) off, and the first misses. 49 more measured values have no calculated one. A measured peak's assignment to a bonding is itself often inferred, and some were measured on another shell, as Ga's and Ge's 3d. Of the shifts in the first two groups, O's 12 were 0.50 eV (32.1%) off; Ga's 6 were 0.39 eV (55%) off, too small. As a test of the frozen core, HSE06's shifts between gas molecules were set against all-electron ΔSCF in PySCF: O 1s was, on average over 15 shifts, 0.02 eV (1%) off; Zn 2p was, on average over 2 shifts, 0.07 eV (5%) too small; Ga 2p was, on average over 2 shifts, 0.08 eV (5%) too large. In r²SCAN, a cell of twice the area moved six shifts in three clean stacks by up to 0.04 eV (4% of a shift of 1 eV), and a 4 × 4 mesh of k-points by up to 0.01. A shift between two layers includes this model's interface dipole. Its error can only be judged from the band offsets, which have the functional's own error too. In our DFT code's HSE06 its barrier for holes from amorphous InGaZnO₄ into amorphous SiO₂, as a mean over its interfaces, is 0.81 eV (51%) under one laboratory's measurement. Over this study's defects the size checks average 0.02, 0.03 and 0.07 eV at charges 0, ±1 and ±2 (about 9, 3 and 6% of the initial-state changes), though far-reaching forms have none. At ±3 and ±4, where few have one, the correction for the defect's images averages 0.4 eV (25%). No higher charge has one, so those are the least sure. ", "notes": ["With the defect in charge +3, the passivant has left the vacancy's neighbours, and bonds only to O232; O232 lies 1.5 Å from its own site in the clean stack; Zn43 lies 2.8 Å from its own site in the clean stack; H246 lies 2.0 Å from the site of O134, on which it was put; 22 bonds beyond the defect's own atoms have formed or broken, so the changes include a rearrangement of the stack. ", "A hole and its periodic images can pull an empty level under the filled ones, and the lowest state then has electrons in that level, which sudden photoemission need not put there. Where that happened or was likely, or the run didn't settle, the value is instead that of the state which direct minimisation reaches from the ground state's orbitals, with no empty bands, of which VASP warns. That is so in r²SCAN and PBEsol for Zn43 in charge +3."], "conventions": "A shift is positive where the binding energy is higher, and counts from a layer's mean line in the clean stack: O 1s, Zn 2p and Ga 2p from that of the amorphous InGaZnO₄. A mean line is that of the layer's regular inner atoms, with their mean initial state and the mean screening of up to three of them. A shift's initial-state part is that of the core's Kohn–Sham level in the ground state, and its final-state part is the rest, which comes from how the hole is screened. Each binding energy is calculated as a difference from the same line in a gas, and put on an absolute scale by the measured O 1s at 539.9 eV in H₂O (as given in Huang, J. Chem. Theory Comput., 20, 7990, 2024) and Zn 2p₃/₂ at 1029.1 eV in Zn (as given in J. Chem. Phys., 68, 696, 1978). A shift uses no measured value. The valence edge of amorphous InGaZnO₄ is its bulk's, at the layer's middle in the clean stack, in each functional's own bands, and a crystal's includes spin–orbit coupling. Its distance from this cell's last filled level is our DFT code's, with r²SCAN's for PBEsol. A measurement from the Fermi level is higher by that level's height over the edge. An IAO charge is an atom's charge in our DFT code's intrinsic atomic orbitals, in HSE06, without the hole. Atoms keep their numbers in the clean stack. A depth counts from the plane that divides two layers, which an interface's own atoms can lie on either side of. Interface 1 is amorphous InGaZnO₄ under amorphous SiO₂. Interface 2 is amorphous InGaZnO₄ over amorphous SiO₂. Added atoms follow the last. A change is an atom's binding energy with the defect, less its own in the clean stack. Places in Å count from the defect's centre, with z across the layers. In the model of the images the defect is three Gaussian charges of either sign, at that centre and 4 Å above and below it, which add up to its own and are fitted to the far atoms' levels.", "mean_lines_of_the_clean_stack": [{"line": "Ga 2p", "layer": "amorphous InGaZnO₄", "inner_atoms": 13, "of_which_a_hole_counts_in_the_mean": 3, "shift_eV": "the zero", "Ga 2p binding energy from the valence edge of amorphous InGaZnO₄, less that of gaseous GaCl₃ from the vacuum, eV": {"HSE06": -11.17, "r²SCAN": -10.38, "PBEsol": -10.08}, "standard_deviation_of_their_initial_state_shifts_in_PBEsol_eV": 0.16, "slope_of_the_layer's_initial_state_shifts_along_z_in_PBEsol_eV_per_nm": -0.1, "part of the line that is screening by the other layers, in the continuum model, eV": 0.05}, {"line": "Zn 2p", "layer": "amorphous InGaZnO₄", "inner_atoms": 12, "of_which_a_hole_counts_in_the_mean": 3, "shift_eV": "the zero", "Zn 2p₃/₂ binding energy from the valence edge of amorphous InGaZnO₄, eV": {"HSE06": 1019.2, "r²SCAN": 1019.91, "PBEsol": 1020.07}, "standard_deviation_of_their_initial_state_shifts_in_PBEsol_eV": 0.22, "slope_of_the_layer's_initial_state_shifts_along_z_in_PBEsol_eV_per_nm": -0.1, "part of the line that is screening by the other layers, in the continuum model, eV": 0.05}, {"line": "O 1s", "layer": "amorphous InGaZnO₄", "inner_atoms": 48, "of_which_a_hole_counts_in_the_mean": 3, "shift_eV": "the zero", "O 1s binding energy from the valence edge of amorphous InGaZnO₄, eV": {"HSE06": 527.8, "r²SCAN": 528.65, "PBEsol": 529.04}, "standard_deviation_of_their_initial_state_shifts_in_PBEsol_eV": 0.29, "slope_of_the_layer's_initial_state_shifts_along_z_in_PBEsol_eV_per_nm": -0.1, "part of the line that is screening by the other layers, in the continuum model, eV": 0.04}, {"line": "O 1s", "layer": "amorphous SiO₂", "inner_atoms": 37, "of_which_a_hole_counts_in_the_mean": 3, "shift_eV": {"HSE06": 1.6, "r²SCAN": 1.64, "PBEsol": 1.53}, "O 1s binding energy from the valence edge of amorphous InGaZnO₄, eV": {"HSE06": 529.41, "r²SCAN": 530.29, "PBEsol": 530.57}, "standard_deviation_of_their_initial_state_shifts_in_PBEsol_eV": 0.22, "slope_of_the_layer's_initial_state_shifts_along_z_in_PBEsol_eV_per_nm": 0.53, "part of the line that is screening by the other layers, in the continuum model, eV": -0.09}], "the_same_atoms_in_the_clean_stack": [{"atom": "O232", "place": "4.2 Å into the amorphous InGaZnO₄ from interface 2", "bonds_angstrom": {"Zn44": 1.952, "Zn47": 1.955, "In33": 2.135, "In27": 2.247}, "iao_charge": -1.1, "O 1s shift, eV": {"HSE06": 0.06, "r²SCAN": 0.07, "PBEsol": 0.07}, "parts_of_PBEsol's_shift_eV": {"initial_state": 0.12, "final_state": -0.05}}, {"atom": "Zn43", "place": "0.6 Å into the amorphous InGaZnO₄ from interface 2", "bonds_angstrom": {"O211": 1.852, "O138": 1.913, "O134": 1.928, "O87": 2.151}, "iao_charge": 1.53, "Zn 2p shift, eV": {"HSE06": -0.13, "r²SCAN": -0.14, "PBEsol": -0.09}, "parts_of_PBEsol's_shift_eV": {"initial_state": -0.3, "final_state": 0.21}}, {"atom": "Ga15", "place": "2.9 Å into the amorphous InGaZnO₄ from interface 2", "bonds_angstrom": {"O134": 1.816, "O218": 1.825, "O95": 1.89, "O227": 1.902}, "iao_charge": 1.02, "Ga 2p shift, eV": {"HSE06": -0.04, "r²SCAN": -0.04, "PBEsol": -0.03}, "parts_of_PBEsol's_shift_eV": {"initial_state": -0.04, "final_state": 0.01}}], "with_the_defect": [{"net_spin_moment_mu_B": 0, "place": "3.0 Å into the amorphous InGaZnO₄ from interface 2", "new_bonds_angstrom": {"Ga9–O231": 2.18, "Ga15–O119": 1.9, "In23–O204": 2.36, "Zn43–O186": 2.05, "Zn43–O216": 2.18, "Zn44–O138": 2.04, "Zn44–O211": 1.97, "Zn44–O218": 1.93, "Zn46–O73": 2.12, "Zn55–O189": 2.23, "Zn58–O83": 2.06, "Zn59–O133": 2.13, "O232–H246": 0.96}, "broken_bonds_angstrom": {"In27–O232": 3.77, "In35–O119": 3.43, "Zn43–O87": 3.58, "Zn44–O133": 5.21, "Zn45–O225": 3.53, "Zn46–O227": 2.98, "Zn50–O78": 2.62, "Zn55–O95": 2.81, "Zn58–O192": 3.86, "Zn59–O119": 2.49}, "atoms_with_a_hole": [{"atom": "O232", "which": "bonded to the added H", "place": "2.7 Å into the amorphous InGaZnO₄ from interface 2", "bonds_angstrom": {"H246": 0.964, "Zn47": 2.07, "Zn44": 2.164, "In33": 2.318}, "iao_charge": -0.95, "O 1s shift, eV": {"HSE06": 2.74, "r²SCAN": 2.68, "PBEsol": 2.44}, "parts_of_PBEsol's_shift_eV": {"initial_state": 1.78, "final_state": 0.66}, "change_eV": {"HSE06": 2.67, "r²SCAN": 2.61, "PBEsol": 2.37}, "parts_of_PBEsol's_change_eV": {"initial_state": 1.66, "final_state": 0.71}}, {"atom": "Zn43", "which": "5.1 Å from the defect's centre", "place": "2.1 Å into the amorphous SiO₂ from interface 2", "bonds_angstrom": {"O211": 1.934, "O186": 2.052, "O216": 2.182, "O138": 2.184}, "iao_charge": 1.55, "Zn 2p shift, eV": {"HSE06": 3.16, "r²SCAN": 3.11, "PBEsol": 2.9}, "parts_of_PBEsol's_shift_eV": {"initial_state": 2.38, "final_state": 0.52}, "change_eV": {"HSE06": 3.29, "r²SCAN": 3.25, "PBEsol": 2.99}, "parts_of_PBEsol's_change_eV": {"initial_state": 2.68, "final_state": 0.31}}, {"atom": "Ga15", "which": "4.0 Å from the defect's centre", "place": "3.0 Å into the amorphous InGaZnO₄ from interface 2", "bonds_angstrom": {"O95": 1.815, "O227": 1.839, "O218": 1.871, "O119": 1.901}, "iao_charge": 1.01, "Ga 2p shift, eV": {"HSE06": 0.75, "r²SCAN": 0.72, "PBEsol": 0.68}, "parts_of_PBEsol's_shift_eV": {"initial_state": 0.73, "final_state": -0.05}, "change_eV": {"HSE06": 0.78, "r²SCAN": 0.76, "PBEsol": 0.71}, "parts_of_PBEsol's_change_eV": {"initial_state": 0.77, "final_state": -0.06}}], "near_atoms_angstrom": {"H246": [0.0, 0.0, 0.0], "O232": [0.55, -0.73, -0.3], "Zn47": [-0.61, -2.23, 0.52], "Zn44": [1.47, 0.15, -2.05], "O225": [-1.34, 1.94], "In33": [2.3, -0.76, 1.22], "O218": [2.83, 0.48, -0.72], "O87": [-1.6, 0.28, -2.49], "O187": [-2.25, -1.89], "O192": [1.59, 0.69, 2.53], "In35": [-2.96, -0.32, 1.05], "O89": [-1.13, 1.79, 2.51], "In27": [-0.27, -0.07, 3.32], "Ga8": [-1.99, -1.45, -2.29], "O133": [-3.11, 1.43, 0.06], "O125": [1.55, -2.26, 2.48], "In40": [0.43, 3.17, 2.11], "Ga15": [3.45, 2.09, 0.0], "Zn43": [0.82, -0.29, -5.07]}, "PBEsol's initial-state changes of the near atoms' lines, with no hole, eV": {"O232 1s": 1.66, "Zn47 2p": 0.78, "Zn44 2p": 1.19, "O225 1s": 0.8, "In33 3d": 1.54, "O218 1s": 1.49, "O87 1s": 0.1, "O187 1s": 0.75, "O192 1s": 1.17, "In35 3d": 0.67, "O89 1s": 0.31, "In27 3d": 0.6, "Ga8 2p": 0.54, "O133 1s": 0.24, "O125 1s": 1.04, "In40 3d": 0.65}}], "agreement_of_the_functionals_on_the_changes": {"margin": 0.1, "all methods": {"on_each_atom's_sign": {"agree": 3, "disagree": 0}, "on_each_pair's_order": {"agree": 3, "disagree": 0}}, "r²SCAN against HSE06": {"on_each_atom's_sign": {"agree": 3, "disagree": 0}, "on_each_pair's_order": {"agree": 3, "disagree": 0}, "mean_difference": -0.04, "mean_absolute_difference_as_percent_of_the_mean_size": 1.8, "mean_absolute_difference_in_changes_between_atoms_as_percent_of_their_mean_size": 1.6}, "PBEsol against HSE06": {"on_each_atom's_sign": {"agree": 3, "disagree": 0}, "on_each_pair's_order": {"agree": 3, "disagree": 0}, "mean_difference": -0.223, "mean_absolute_difference_as_percent_of_the_mean_size": 9.9, "mean_absolute_difference_in_changes_between_atoms_as_percent_of_their_mean_size": 9.2}}, "median minutes for one hole on 32 CPUs, with each functional starting from the last one's orbitals": {"PBEsol": 6.8, "r²SCAN": 6.0, "HSE06": 62.7}, "run_times": ["single points of the ground state in VASP, in PBEsol, then r²SCAN, then HSE06, 2 runs (245 atoms): 4,348 to 4,713 s each on 32 vCPUs (Intel Xeon).", "single points with a core hole in VASP, in PBEsol, then r²SCAN, then HSE06, 18 runs (245 atoms): 2,854 to 8,975 s each on 32 vCPUs (AMD EPYC, Intel Xeon).", "single points with a core hole and no empty bands in VASP, from PBEsol's ground state, in PBEsol, then r²SCAN (245 atoms): 1,184 s on 32 vCPUs (AMD EPYC)."]}